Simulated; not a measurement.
{"formula": "Mg2Pd5Pt5", "space_group": "C2/m", "property": "plasma frequency and Fermi velocity", "method": {"name": "r²SCAN", "program": "The DFT code and BoltzTraP2 26.3.1", "known_error": "In our tests on 28 metals, its plasma frequencies missed the measured ones by 13% in the median and were mostly too high, most of all in the magnets Fe and FeSn, at 1.7 and 2.6 times the measured."}, "notes": ["BoltzTraP2 interpolated the bands from 6860 irreducible k-points. The sums over the Fermi surface are at 300 K, without spin–orbit coupling. The plasma frequency is Drude's, unscreened. All electrons are taken to have one mean free path λ, which isn't calculated. Correlations that make electrons heavier are left out."], "structure": {"cell": {"a": 11.747, "b": 3.933, "c": 8.761, "beta": 116.11}, "sites": [["Mg", "4i", 0.1578, 0, 0.4999], ["Pd", "2a", 0, 0, 0], ["Pd", "4i", 0.0833, 0, 0.7508], ["Pd", "4i", 0.2486, 0, 0.2549], ["Pt", "2d", 0, 0.5, 0.5], ["Pt", "4i", 0.3333, 0, 0.9997], ["Pt", "4i", 0.4123, 0, 0.7439]], "relaxed_in": "r²SCAN", "starting_structure": "a calculated one from the Alexandria database"}, "values": {"plasma_frequency_eV": 4.33, "rms_fermi_velocity_1e5_m_per_s": 3.38, "resistivity_times_mean_free_path_1e-16_ohm_m2": 10.4, "lowest_plasma_frequency_eV": 2.76, "highest_plasma_frequency_eV": 4.93, "resistivity_times_mean_free_path_along_best_axis_1e-16_ohm_m2": 8.3, "resistivity_times_mean_free_path_along_worst_axis_1e-16_ohm_m2": 18.8}, "ground_state": {"method": "r²SCAN", "program": "dft", "energy_above_hull_meV_per_atom": 63, "magnetic_order": "none"}, "notes_on_the_results": {"notes": ["The plasma frequency is 4.93 eV along b, 4.92 at 4° from a and 2.76 at 4° from the normal to the ab plane, with a root mean square of 4.33. On their own k-mesh, these sums have 0.95 states per eV and atom at the Fermi level.", "The resistivity times λ is 8.30 × 10⁻¹⁶ Ω m² along b, 8.81 at 6° from a and 18.8 at 6° from the normal to the ab plane, with a harmonic mean of 10.4."]}, "run_times": {"this_property": ["r²SCAN single point with band energies, 19 runs (12 atoms, 240 k-points): from 15 s (bands at 314 k-points) to 72 s (bands at 793 k-points) on 16 vCPUs, summing to 14 min.", "BoltzTraP2, band interpolation and Boltzmann transport, 4 runs (12 atoms, 11 bands): from 7 s (124 irreducible k-points) to 41 s (2,378 irreducible k-points) on 4 vCPUs (AMD EPYC), summing to 67 s.", "BoltzTraP2, band interpolation and Boltzmann transport (12 atoms, 11 bands, 6,860 irreducible k-points): 2.3 min on 32 vCPUs (AMD EPYC).", "Together these used 4.9 vCPU-hours."]}}